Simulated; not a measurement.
{"formula": "TiRh2", "space_group": "Cmmm", "property": "electric field gradients and quadrupole couplings", "method": {"name": "r²SCAN", "program": "dft", "known_error": "In our tests on 74 crystals, 83 quadrupole couplings of various elements lay typically 10% from the measured ones, and within 25% four times in five, though small ones can be far off."}, "notes": ["The gradients are for atoms at rest. Vzz is the tensor's principal value of largest size. A coupling is the size of eQVzz/h, for the isotope's tabulated quadrupole moment Q (Stone, IAEA, INDC(NDS)-0833, 2021). A site's number counts its element's sites in the structure's order."], "caution": "Some of these results are doubtful; see the notes after them.", "structure": {"cell": {"a": 3.852, "b": 11.913, "c": 3.722}, "sites": [["Ti", "4i", 0, 0.3472, 0], ["Rh", "2a", 0, 0, 0], ["Rh", "2c", 0.5, 0, 0.5], ["Rh", "4j", 0, 0.167, 0.5]], "relaxed_in": "r²SCAN", "starting_structure": "a calculated one from the Alexandria database"}, "values": {"sites": {"Ti": {"Vzz_1e21_V_per_m2": 0.74, "asymmetry": 0.14, "Vzz_axis": "along a", "isotope": "49Ti", "quadrupole_coupling_size_MHz": 4.42, "highest_NQR_line_MHz": 0.946}, "Rh1": {"Vzz_1e21_V_per_m2": -2.95, "asymmetry": 0.4}, "Rh2": {"Vzz_1e21_V_per_m2": -6.52, "asymmetry": 0.03}, "Rh3": {"Vzz_1e21_V_per_m2": -4.21, "asymmetry": 0.47}}}, "ground_state": {"method": "r²SCAN", "program": "dft", "energy_above_hull_meV_per_atom": 28, "magnetic_order": "none"}, "notes_on_the_results": {"notes": ["At Rh1, Rh2 and Rh3, a coarser mesh of k-points may change the gradient by up to a quarter, or by 0.04 × 10²¹ V/m² where it is small.", "The remaining notes are on the crystal's structure and ground state.", "The crystal lies 28 meV per atom above another structure of this formula, one from OQMD in space group Pnma."]}, "run_times": {"this_property": ["r²SCAN single point with electric field gradients (6 atoms, 4,500 k-points): 14 s on 16 vCPUs (AMD EPYC).", "r²SCAN single point with electric field gradients (6 atoms, 2,160 k-points): 62 s on 4 vCPUs (Intel Xeon).", "Together these used 7.9 vCPU-minutes."]}}